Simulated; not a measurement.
{"formula": "Mg3SeS2", "space_group": "Cc", "property": "piezoelectric response", "method": {"name": "r²SCAN, from the Berry phases and stresses of strained cells, the Born charges and the vibrations at Γ, at 0 K", "program": "dft", "known_error": "In our tests of r²SCAN on three crystals like wurtzite, d₃₃ was 2 to 20% from the measured one, and a soft crystal's coefficients, or those whose electrons' and atoms' parts largely cancel, can be much further off."}, "notes": ["The coefficients are the independent ones of one domain, in Voigt's notation, with x along a and y in the plane of a and b. e is for a held strain, and d for a free crystal.", "The remaining notes are on the crystal's structure and ground state.", "The gap in r²SCAN is typically 20 to 30% too narrow, by our tests."], "structure": {"cell": {"a": 7.048, "b": 12.214, "c": 7.043, "beta": 109.4}, "sites": [["Mg", "4a", 0, 0.0828, 0], ["Mg", "4a", 0.0153, 0.2435, 0.5009], ["Mg", "4a", 0.0179, 0.4105, 0.013], ["Se", "4a", 0.3858, 0.0851, 0.1286], ["S", "4a", 0.3856, 0.2524, 0.6301], ["S", "4a", 0.3863, 0.4172, 0.1297]], "relaxed_in": "r²SCAN", "starting_structure": "a calculated one from the Alexandria database"}, "values": {"largest_longitudinal_e_C_per_m2": 0.32, "largest_longitudinal_d_pC_per_N": 5.4, "largest_shear_d_pC_per_N": 9.3, "size_of_hydrostatic_d_pC_per_N": 0.0, "largest_longitudinal_g_mV_m_per_N": 90.0, "largest_thickness_coupling_k2_percent": 1.8, "largest_shear_thickness_coupling_k2_percent": 4.3, "largest_clamped_film_e31f_C_per_m2": 0.28, "largest_harvesting_figure_GPa": 1.4, "e_C_per_m2": {"e11": 0.22, "e12": -0.23, "e13": 0.0, "e15": 0.16, "e24": 0.16, "e26": -0.23, "e31": 0.16, "e32": 0.16, "e33": -0.32, "e35": 0.0}, "d_pC_per_N": {"d11": 3.8, "d12": -3.8, "d13": 0.0, "d15": 5.2, "d24": 5.4, "d26": -7.5, "d31": 2.7, "d32": 2.7, "d33": -5.4, "d35": -0.1}, "elastic_constants_GPa": {"C11": 89.9, "C12": 42.8, "C13": 36.3, "C22": 89.8, "C23": 36.5, "C33": 96.0, "C44": 17.3, "C55": 17.2, "C66": 23.5, "C15": 9.1, "C25": -8.9, "C35": 0.0, "C46": -9.0}}, "ground_state": {"method": "r²SCAN", "program": "dft", "energy_above_hull_meV_per_atom": 27, "magnetic_order": "none"}, "notes_on_the_results": {"notes": ["The longitudinal e is largest in size along (x, y, z) = (0.00, 0.00, 1.00), at −0.32 C/m². Of that, +0.48 comes from the electrons with the atoms held, and −0.80 from the atoms' shifts.", "A plate's most nearly longitudinal thickness vibration has a coupling k² of up to 1.8%, with the plate's normal along (x, y, z) = (0.00, 0.00, 1.00). Along it, the static permittivity with the cell held is 6.4, and the stiffness against stretching is 96 GPa. A shear thickness vibration's k² is up to 4.3%, with the normal along b. Its motion is along (x, y, z) = (0.82, 0.00, −0.58), with an e of 0.28 C/m² in size and a stiffness at zero field of 29.9 GPa. The static permittivity along that normal is 6.4.", "In a film that its substrate holds in the plane, the transverse coefficient e₃₁,f, which is the charge on its faces for a stretch in the plane, is up to 0.28 C/m² in size, with the film's normal along (x, y, z) = (0.94, 0.00, 0.33). With that normal, e₃₁,f is −0.28 C/m² for any stretch in the plane. Of the −0.28, +0.42 comes from the electrons with the atoms held, and −0.70 from the atoms' shifts. The harvesting figure e₃₁,f²/ε is up to 1.4 GPa, with the normal along (x, y, z) = (0.94, 0.00, 0.33), where the film's relative permittivity is 6.5.", "In size, the largest longitudinal d is 5.4 pC/N, along (x, y, z) = (0.00, 0.00, 1.00). The largest voltage coefficient g of a plate with electrodes on its faces, which is d over the free crystal's permittivity, both along its normal, is 90.0 mV m/N, along (x, y, z) = (0.00, 0.00, 1.00). The largest shear coefficient of any cut is 9.3 pC/N in size, with the field along b, and the shear in a plane that contains the field. The hydrostatic coefficient, which is the polarisation that an equal pressure on all sides gives, is 0.0 pC/N in size."]}, "run_times": {"this_property": ["r²SCAN DFPT Γ-point phonons, permittivity and Born charges with their ground state (12 atoms, 36 k-points, further k-points of its own for the field's response): 1.9 min on 4 vCPUs (AMD EPYC 9R45).", "r²SCAN single point with Berry-phase polarisation, 9 runs (12 atoms, 4×4×4 k-mesh): 26 to 38 s each on 4 vCPUs, summing to 4.9 min.", "Together these used 27 vCPU-minutes."]}}